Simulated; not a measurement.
{"formula": "CaLaIr4", "space_group": "F-43m", "property": "electric field gradients and quadrupole couplings", "method": {"name": "r²SCAN", "program": "dft", "known_error": "These runs use's own PAW data, which differ from the ground state's."}, "notes": ["The gradients are for atoms at rest. Vzz is the tensor's principal value of largest size. A coupling is the size of eQVzz/h, for the isotope's tabulated quadrupole moment Q (Stone, IAEA, INDC(NDS)-0833, 2021).", "Spin–orbit coupling is left out, which can move the gradients at and beside Ir. In our tests it moved some heavy elements' by next to nothing, and Bi's in Bi₂Se₃ by over half."], "values": {"sites": {"Ca": {"Vzz_1e21_V_per_m2": 0.0}, "La": {"Vzz_1e21_V_per_m2": 0.0}, "Ir": {"Vzz_1e21_V_per_m2": -22.7, "asymmetry": 0.0, "Vzz_axis": "along ⟨111⟩", "isotope": "191Ir", "quadrupole_coupling_size_MHz": 449, "highest_NQR_line_MHz": 224}}}, "structure": {"cell": {"a": 7.628}, "sites": [["Ca", "4a", 0, 0, 0], ["La", "4c", 0.25, 0.25, 0.25], ["Ir", "16e", 0.6253, 0.6253, 0.6253]], "relaxed_in": "r²SCAN", "starting_structure": "a calculated one from the Alexandria database"}, "ground_state": {"method": "r²SCAN", "program": "dft", "energy_above_hull_meV_per_atom": 8, "magnetic_order": "none"}, "notes_on_the_results": {"notes": ["Among the atoms of Ir, Vzz lies along 4 different directions.", "By Löwdin's projections in the DFT code, Ir's d orbitals hold 7.99 electrons, and dxy + dx²−y² − (dxz + dyz)/2 − dz² is +0.31, with z along the axis of Vzz. These counts move charge from anions to cations, so they compare only between sites with like neighbours, and to about 0.03 electron. A positive imbalance makes Vzz more positive, but uneven p orbitals, which aren't counted, often outweigh it.", "The gradient at Ir is less sure than the known error says."]}, "run_times": {"this_property": ["r²SCAN single point with electric field gradients (6 atoms, 15×15×15 k-mesh): 43 s on 4 vCPUs (Intel Xeon).", "r²SCAN single point with electric field gradients on a coarser k-mesh as a check (6 atoms, 12×12×12 k-mesh): 10 s on 4 vCPUs (Intel Xeon).", "r²SCAN single point (6 atoms, 9×9×9 k-mesh): 13 s on 4 vCPUs (AMD EPYC).", "Together these used 4.4 vCPU-minutes."]}}